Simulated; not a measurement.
{"formula": "CuInO2", "space_group": "P6_3/mmc", "property": "Seebeck coefficient against doping and temperature", "of": {"carriers": "electrons"}, "method": {"name": "Boltzmann equation at a constant relaxation time, on r²SCAN's bands with spin–orbit coupling", "program": "The DFT code and BoltzTraP2 26.3.1", "known_error": "In our tests on 18 doped crystals with gaps under 1 eV in r²SCAN, it missed 76 measured coefficients by 24 μV/K in the median, and nine in ten by under 100. Our checks add no k-points between the lines that a note describes, so a value can occasionally be off by several times what they show, above all where many bands cross near an edge, as in a supercell."}, "notes": ["Each mass is that of one parabolic band with as many electrons and the same conductivity or Seebeck coefficient. Those are of the electrons alone, and count the undoped crystal's own among them.", "The values without an axis are for grains of all orientations side by side.", "While one sign of carrier conducts, the coefficient depends on how the relaxation time changes with energy, and not on its length. The second set of values has scattering in proportion to the density of states, which in doped crystals missed measurements by more, nearly always falling short, and sometimes had the wrong sign.", "The highest power factor is sought among the dopings of 10¹⁷ to 10²¹ per cm³ that give the coefficient the carriers' own sign, and leave the Fermi level within 0.5 eV of the gap.", "Doping only moves the Fermi level in the static crystal's bands, which is crude at 10²¹ per cm³. Phonon drag and polarons are left out, and whether the crystal can be so doped or so heated isn't calculated.", "The remaining notes are on the crystal's structure and ground state.", "r²SCAN binds monovalent Cu in oxides too weakly against divalent Cu and the metal, by about 0.1 eV for each Cu atom in our test against measurement. So it makes Cu₂O unstable against CuO and Cu, though the real one is stable.", "r²SCAN puts Cu's and Ag's filled d levels too high, so such a compound's gap is typically 0.8 to 1.5 eV too narrow, and can close."], "caution": "Some of these results are doubtful; see the notes after them.", "structure": {"cell": {"a": 3.307, "c": 11.545}, "sites": [["Cu", "2c", "1/3", "2/3", 0.25], ["In", "2a", 0, 0, 0], ["O", "4f", "1/3", "2/3", 0.0916]], "relaxed_in": "r²SCAN", "starting_structure": "a calculated one from the Open Quantum Materials Database"}, "values": {"net_doping_per_cm3": [1e+18, 1e+19, 1e+20, 1e+21], "seebeck_coefficient_microvolt_per_K": {"300 K": [-408, -216, -69, null], "600 K": [-453, -300, -126, null], "900 K": [-238, -293, -167, null]}, "seebeck_coefficient_with_scattering_by_density_of_states_microvolt_per_K": {"300 K": [-364, -177, -46, null], "600 K": [-440, -257, -91, null], "900 K": [-344, -287, -127, null]}, "seebeck_coefficient_by_axis_microvolt_per_K": {"a": {"300 K": [-408, -216, -69, null], "600 K": [-443, -300, -125, null], "900 K": [-195, -280, -167, null]}, "c": {"300 K": [null, null, -70, null], "600 K": [-478, -301, -126, null], "900 K": [-358, -326, -168, null]}}, "conductivity_over_relaxation_time_1e18_per_ohm_m_s": {"300 K": [0.055, 0.55, 5.4, null], "600 K": [0.063, 0.54, 5.3, null], "900 K": [0.38, 0.68, 5.2, null]}, "conductivity_over_relaxation_time_by_axis_1e18_per_ohm_m_s": {"a": {"300 K": [0.058, 0.58, 5.7, null], "600 K": [0.067, 0.57, 5.6, null], "900 K": [0.42, 0.73, 5.5, null]}, "c": {"300 K": [null, null, 4.8, null], "600 K": [0.055, 0.48, 4.7, null], "900 K": [0.3, 0.59, 4.7, null]}}, "undoped_seebeck_coefficient_microvolt_per_K": {"600 K": -340, "900 K": -220}, "undoped_seebeck_coefficient_with_scattering_by_density_of_states_microvolt_per_K": {"600 K": -527, "900 K": -350}, "undoped_seebeck_coefficient_by_axis_microvolt_per_K": {"a": {"600 K": -280, "900 K": -172}, "c": {"600 K": -510, "900 K": -358}}, "undoped_conductivity_over_relaxation_time_1e18_per_ohm_m_s": {"600 K": 0.025, "900 K": 0.36}, "undoped_conductivity_over_relaxation_time_by_axis_1e18_per_ohm_m_s": {"a": {"600 K": 0.028, "900 K": 0.39}, "c": {"600 K": 0.02, "900 K": 0.28}}, "undoped_carriers_of_each_sign_per_cm3": {"600 K": 4e+17, "900 K": 5.6e+18}, "fermi_level_above_the_conduction_band_bottom_eV": {"300 K": [-0.06, 0.01, 0.15, null], "600 K": [-0.16, -0.04, 0.13, null], "900 K": [-0.16, -0.1, 0.11, null]}, "conductivity_mass_in_electron_masses": {"300 K": [0.51, 0.52, 0.53, null], "600 K": [0.52, 0.52, 0.53, null], "900 K": [0.53, 0.53, 0.54, null]}, "seebeck_mass_in_electron_masses": {"300 K": [0.51, 0.51, 0.51, null], "600 K": [0.51, 0.51, 0.52, null], "900 K": [0.51, 0.51, 0.52, null]}, "highest_power_factor_over_relaxation_time_1e10_W_per_m_K2_s": {"300 K": 3.0, "600 K": 8.4, "900 K": 15}, "doping_at_that_power_factor_per_cm3": {"300 K": 3e+19, "600 K": 9e+19, "900 K": 2e+20}, "seebeck_coefficient_at_that_power_factor_microvolt_per_K": {"300 K": -130, "600 K": -133, "900 K": -136}, "gap_of_these_bands_eV": 0.66}, "ground_state": {"method": "r²SCAN", "program": "dft", "energy_above_hull_meV_per_atom": 21, "magnetic_order": "none"}, "notes_on_the_results": {"notes": ["The undoped crystal's own electrons and holes change the coefficient by 10 μV/K or more up to 10¹⁸ per cm³ at 600 K and up to 10¹⁹ at 900 K, and the second set's often at heavier doping and lower temperature too. Those values hang on the gap, and on giving electrons and holes the same relaxation time. r²SCAN usually makes a gap too narrow. HSE06 gives these bands a gap of 1.68 eV.", "The bands have a gap of 0.66 eV, against a gap of 0.67 eV without spin–orbit coupling.", "Within 0.3 eV of their bottom, the conduction bands have minima at Γ (one valley).", "The sums count the calculated bands' states within 1.2 eV of the band edges, with BoltzTraP2's limit on the Fermi function's argument (fd._FD_XMAX) set to 60. For the second set, our script finds the mean squared velocity at each energy in bins of 0.005 meV, on up to eight randomly shifted k-meshes.", "BoltzTraP2 interpolated the bands from 270 k-points that symmetry leaves distinct, and misses further points near the edges by about 1 meV. The crystal's lattice planes lie up to 11.5 Å apart, so each k-point near a band edge was put on a line of 16 across the zone, at right angles to those planes. As a check, the sums were repeated with lines of half as many, and with a Fourier series that is smoother from one line to the next, each time with other random shifts. That changes the given tables of Seebeck coefficients and conductivities by 4% or less, with a coefficient's size taken as at least 86 μV/K and at most 500. Any that it changes by over 5%, or doesn't give, is null, as is an axis's coefficient wherever its conductivity is. So is any mass or power factor that rests on one, or itself changes by over 10%, or whose best doping isn't settled.", "The undoped values hang on the gap, and the coefficient above all on the assumption that electrons and holes have the same relaxation time. At 300 K so few carriers cross the gap that they aren't given.", "A Seebeck coefficient is also null where the Fermi level would lie over 0.5 eV beyond the gap, which wasn't calculated."]}, "run_times": {"this_property": ["r²SCAN+SOC single point with band energies, 2 runs (8 atoms, 243 k-points): 10 s (bands at 48 k-points) and 21 s (bands at 117 k-points) on 16 vCPUs (Intel Xeon).", "r²SCAN+SOC single point with band energies (8 atoms, 243 k-points, bands at 151 k-points): 2.0 min on 4 vCPUs (Intel Xeon).", "BoltzTraP2, band interpolation and Boltzmann transport, 3 runs (8 atoms, 10 bands): from 15 s (150 irreducible k-points) to 23 s (270 irreducible k-points) on 4 vCPUs (AMD EPYC), summing to 60 s.", "BoltzTraP2, band interpolation and search for valleys (8 atoms, 10 bands, 125 irreducible k-points): 3 s on 4 vCPUs (AMD EPYC).", "Together these used 20 vCPU-minutes."]}}